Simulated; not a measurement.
{"formula": "Si2CN4", "space_group": "Aea2", "property": "a dopant's or impurity's charge states, levels and formation energy", "of": {"defect": "interstitial H"}, "series": ["Guests between the atoms in Si2CN4 (Aea2)", "H between the atoms in different crystals"], "results": {"r²SCAN": {"method": {"name": "r²SCAN supercell at one k-point, searched from several starting structures in PBEsol, corrected for its size, and set against HSE06's band edges, with the energies of the states that are stable or nearly so from a larger supercell of 168 atoms", "program": "VASP 6.6.1 for the supercells and the alignment of the band edges, and our DFT code for the host's permittivities, gap in HSE06 and competing phases, with our own scripts for the search, the relaxations and the size correction", "known_error": "As it's run here, 10 levels of interstitial hydrogen were 0.07 eV from measured ones on average, or 25% of their mean depth, and mostly too deep. The tests of the method as it's run here weren't blind: the calculation, and our rules for which values count, were refined after results on those cases had been seen, though nothing was fitted to them. With earlier builds and no larger supercell, a blind test passed our mark on hydrogen in eight semiconductors, whose depths were 0.07 eV from measured ones on average (17% of the mean depth). In wide gaps hydrogen came out deep where a shallow state is also seen. Formation energies were checked only for 8 interstitial 3d metals in Si, and were 0.43 eV (16%) from measured ones on average, and mostly too low.", "formation_energies": "They are VASP's, all raised by 0.02 eV, which is our DFT code's difference from it on single points at a charge of −1, each with its own elements. That is because VASP's PAW files here are lighter."}, "values": {"host_band_gap_in_HSE06_eV": 5.77, "stable_charges": [1, -1], "transition_levels": [{"charges": "+1/-1", "above_valence_band_eV": 2.78, "below_conduction_band_eV": 3.0}], "formation_energy_with_fermi_level_at_valence_band_top_eV": {"+1": -0.95, "-1": 4.61}, "formation_energy_with_fermi_level_in_mid_gap_eV": 1.72, "growth_for_these_energies": {"favours_the_defect": "most", "chemical_potentials_from_elements_at_0_K_eV": {"H": -0.71}, "in_equilibrium_with": ["H₂ gas at 1000 K and 1 bar"]}}, "bader_charges": {"method": "Bader's partition of r²SCAN's density in our DFT code, on VASP's structures and spins, in units of e. They are usually much smaller than formal charges.", "by_the_cell's_charge": {"+1": {"guest": 0.43, "nearest_neighbours": [{"element": "N", "count": 1, "mean_charge": -2.06, "in_the_perfect_crystal": -2.41}]}, "−1": {"guest": -0.03, "nearest_neighbours": [{"element": "C", "count": 1, "mean_charge": 1.35, "in_the_perfect_crystal": 1.94}]}}}, "second_code": {"method": "Our DFT code repeated the stable states in r²SCAN as single points on VASP's structures and spins, with its own PAW files and its own energies of the elements. It then searched each for a lower electronic state, with the spin free and the atoms held. The structures, the band edges, any change in a larger supercell and any hydrogen-like estimate are taken from the first calculation, so those aren't checked.", "levels_above_valence_band": {"(+1/−1)": {"VASP_eV": 2.78, "dft_eV": 2.8, "difference_as_percent_of_the_gap": 0.3}}, "formation_energy_from_the_elements_in_mid_gap": {"VASP_eV": 0.98, "dft_eV": 1.01, "difference_as_percent": 2.4}, "search_by_charge": {"+1": "It found no state more than 0.05 eV lower.", "−1": "It found no state more than 0.05 eV lower."}}}, "HSE06": {"method": {"name": "HSE06 supercell at one k-point, with the atoms relaxed from where r²SCAN left them after a search in PBEsol, and corrected for its size, with r²SCAN's changes of energy in a larger supercell of 168 atoms", "program": "Our DFT code, after the semilocal runs in VASP 6.6.1, with our own scripts for the search, the relaxations and the size correction", "known_error": "As it's run here, 10 levels of interstitial hydrogen were 0.06 eV from measured ones on average, or 23% of their mean depth. The tests of the method as it's run here weren't blind: the calculation, and our rules for which values count, were refined after results on those cases had been seen, though nothing was fitted to them. With an earlier build of VASP, no larger supercell and the atoms held, a blind test passed our mark on hydrogen in eight semiconductors, whose depths were 0.09 eV from measured ones on average (20% of the mean depth). In wide gaps hydrogen came out deep where a shallow state is also seen."}, "values": {"host_band_gap_eV": 5.78, "stable_charges": [1, -1], "transition_levels": [{"charges": "+1/-1", "above_valence_band_eV": 2.79, "below_conduction_band_eV": 2.99}]}}, "DD-RSH-CAM": {"method": {"name": "DD-RSH-CAM supercell at one k-point, with the atoms relaxed from where r²SCAN left them after a search in PBEsol, and corrected for its size, with r²SCAN's changes of energy in a larger supercell of 168 atoms", "program": "Our DFT code, after the semilocal runs in VASP 6.6.1, with our own scripts for the search, the relaxations and the size correction", "known_error": "As it's run here, 10 levels of interstitial hydrogen were 0.18 eV from measured ones on average, or 67% of their mean depth, and mostly too deep. We count that as a miss. The tests of the method as it's run here weren't blind: the calculation, and our rules for which values count, were refined after results on those cases had been seen, though nothing was fitted to them. With an earlier build of VASP, no larger supercell and the atoms held, a blind test passed our mark on hydrogen in eight semiconductors, whose depths were 0.13 eV from measured ones on average (29% of the mean depth). In wide gaps hydrogen came out deep where a shallow state is also seen."}, "values": {"host_band_gap_eV": 7.46, "stable_charges": [1, -1], "transition_levels": [{"charges": "+1/-1", "above_valence_band_eV": 3.79, "below_conduction_band_eV": 3.67}]}}}, "agreement": "The functionals r²SCAN, HSE06 and DD-RSH-CAM agree that this defect can turn positive (a donor level) or negative (an acceptor level), and that it is stable at a charge of +1 and −1. A level counts here however deep it is, and needn't dope the crystal. The one level that can be compared is (+1/−1): r²SCAN, HSE06 and DD-RSH-CAM put it 48%, 48% and 51% of the way up their gaps, and differ by 3% of the gap. These results aren't independent: the hybrids start from r²SCAN's structures and spins, or from each other's, and try no other charge, and r²SCAN takes HSE06's band edges.", "formation_energy_from_the_elements_in_mid_gap": {"about": "The guest comes from its element at 0 K, and any atom that it replaces returns to its own, so no compound limits their chemical potentials. The Fermi level is in the middle of HSE06's gap, and each method has its own lowest charge there. The elements have r²SCAN's structures and magnetic orders in each method, but for weak moments and moves worth under 0.05 eV, and any change that r²SCAN found in a larger supercell is added in each. Unless it's noted otherwise, the r²SCAN and rev-vdW-DF2 values are VASP's, shifted by our DFT code's difference from it on single points in r²SCAN. The HSE06 value comes from the same code and supercells as its levels, with no dispersion forces. The rev-vdW-DF2 value comes from single points in VASP on r²SCAN's structures and spins, at each charge within 0.5 eV of the lowest in r²SCAN. HSE06's and rev-vdW-DF2's formation energies haven't been checked against measurements.", "r²SCAN": {"program": "VASP, shifted towards our DFT code", "charge": -1, "energy_eV": 1.01}, "HSE06": {"program": "our DFT code", "charge": -1, "energy_eV": 1.0, "by_charge_with_fermi_level_at_valence_band_top_eV": {"+1": -1.7, "−1": 3.89}}, "rev-vdW-DF2": {"program": "VASP, shifted towards our DFT code", "charge": -1, "energy_eV": 0.79}, "agreement": {"on_the_sign": "they agree", "spread_eV": 0.22, "spread_as_percent_of_the_mean_size": 24}}, "explaining_quantities": {"about": "These are for the first supercell, and the charges that came out stable, except those whose energy is only an estimate. Each functional relaxes from the last one's structure, and stops once it's predicted to gain under 8 meV more (16 in r²SCAN, after its first step), so distances may be a few hundredths of an Å off its own minimum, or still the last one's. One k-point can split bonds that should be equal, by as much as 6% for a soft centre in a narrow gap, and so a splitting of that size doesn't show a real distortion. A guest's move off its site may be false too. Orbitals are Kohn–Sham ones at the supercell's one k-point, which misses the band edges, and count from that functional's own valence-band top with no correction for the cell's charge, so they aren't transition levels. The nearest atoms needn't all be bonded.", "host_band_edges_on_r²SCAN's_structure_with_the_mean_potentials_aligned": {"r²SCAN": {"valence_band_top_eV": 0.0, "conduction_band_bottom_eV": 4.94}, "HSE06": {"valence_band_top_eV": -0.61, "conduction_band_bottom_eV": 5.17}}, "host_static_permittivity_in_r²SCAN_principal_values": [5.0, 5.1, 8.9], "r²SCAN": {"moments_and_shares": "within VASP's atomic spheres", "by_charge": {"+1": {"nearest_atoms_Å": {"N": [1.04], "Si": [2.26, 2.28, 2.28]}, "largest_move_of_a_host_atom_Å": 0.29, "the_cell's_moment_μB": 0, "highest_filled_orbital": {"eV": -0.1, "percent_on_the_guest": 0}, "lowest_empty_orbital": {"eV": 4.94, "percent_on_the_guest": 0}}, "-1": {"nearest_atoms_Å": {"C": [1.11, 2.85], "N": [2.07, 2.08]}, "largest_move_of_a_host_atom_Å": 0.41, "the_cell's_moment_μB": 0, "highest_filled_orbital": {"eV": 1.24, "percent_on_the_guest": 12}, "lowest_empty_orbital": {"eV": 5.1, "percent_on_the_guest": 0}}}}, "HSE06": {"moments_and_shares": "Hirshfeld's and Voronoi's, in our DFT code", "by_charge": {"+1": {"nearest_atoms_Å": {"N": [1.03], "Si": [2.25, 2.27, 2.28]}, "largest_move_of_a_host_atom_Å": 0.28, "the_cell's_moment_μB": 0, "highest_filled_orbital": {"eV": -0.11, "percent_on_the_guest": 0}, "lowest_empty_orbital": {"eV": 5.8, "percent_on_the_guest": 1}}, "-1": {"nearest_atoms_Å": {"C": [1.11, 2.86], "N": [2.06, 2.06]}, "largest_move_of_a_host_atom_Å": 0.4, "the_cell's_moment_μB": 0, "highest_filled_orbital": {"eV": 1.2, "percent_on_the_guest": 1}, "lowest_empty_orbital": {"eV": 5.96, "percent_on_the_guest": 0}}}}, "DD-RSH-CAM": {"moments_and_shares": "Hirshfeld's and Voronoi's, in our DFT code", "by_charge": {"+1": {"nearest_atoms_Å": {"N": [1.01], "Si": [2.22, 2.25, 2.25]}, "largest_move_of_a_host_atom_Å": 0.23, "the_cell's_moment_μB": 0, "highest_filled_orbital": {"eV": -0.11, "percent_on_the_guest": 0}, "lowest_empty_orbital": {"eV": 7.46, "percent_on_the_guest": 1}}, "-1": {"nearest_atoms_Å": {"C": [1.1, 2.86], "N": [2.04, 2.04]}, "largest_move_of_a_host_atom_Å": 0.39, "the_cell's_moment_μB": 0, "highest_filled_orbital": {"eV": 1.3, "percent_on_the_guest": 1}, "lowest_empty_orbital": {"eV": 7.63, "percent_on_the_guest": 0}}}}}, "structure": {"host": {"relaxed_in": "r²SCAN", "relaxed_by": "our DFT code", "cell": {"a": 5.467, "b": 13.926, "c": 4.85}, "sites": [["Si", "8b", 0.097, 0.2023, 0], ["C", "4a", 0, 0, 0.0491], ["N", "8b", 0.0282, 0.0856, 0.0553], ["N", "8b", 0.1257, 0.228, 0.6543]], "starting_structure": "a calculated one from the Materials Project"}, "defect_in_r²SCAN": {"supercell_vectors_Å": [[10.935, 0.0, 0.0], [5.467, -6.963, -7.274], [5.467, 6.963, -7.274]], "the_16_nearest_atoms_from_the_guest_by_charge_Å": {"+1": [["N", 0.44, 0.89, 0.31], ["Si", 0.34, 0.69, 2.12], ["Si", 2.13, 0.69, -0.43], ["Si", -0.72, 2.12, -0.42], ["N", -0.05, -0.92, 2.3], ["N", -0.03, -0.87, -2.41], ["N", 2.42, -0.92, -0.12], ["N", -0.85, 1.74, -2.08], ["N", -2.21, 1.76, 0.35], ["Si", 0.36, 0.73, -2.82], ["N", 1.89, 1.08, -2.07], ["N", -2.96, -0.86, -0.12], ["C", -0.17, -2.12, 2.28], ["C", -0.16, -2.07, -2.54], ["C", 2.57, -2.12, -0.15], ["N", -0.85, 1.71, 2.78]], "-1": [["C", -0.05, 0.02, 1.11], ["N", -0.27, -1.12, 1.72], ["N", 0.1, 1.18, 1.7], ["C", 2.7, 0.03, -0.93], ["N", 2.56, 1.23, -0.91], ["C", -2.84, 0.03, -0.92], ["Si", -0.58, -2.68, 1.29], ["Si", 0.44, 2.73, 1.28], ["N", -2.7, -1.17, -0.9], ["N", 2.85, -1.16, -0.89], ["N", -0.75, -3.11, -0.4], ["N", 0.62, 3.18, -0.41], ["C", -0.07, 0.03, -3.34], ["N", -2.98, 1.22, -0.9], ["N", -0.22, -1.17, -3.31], ["N", 0.08, 1.23, -3.31]]}}}, "notes": {"on all the methods": ["Charges from +1 to −1 were calculated, in a supercell of 84 atoms whose images lie 10.9 Å apart. There, at one mean-value k-point, away from Γ, VASP relaxed 45 defect structures with PBEsol, and then, with r²SCAN, the best at each charge that the defect held. A relaxation stops, often at its first step in the second functional, once it is predicted to gain under 4 meV more in the first or 8 meV in the second (16 after its first step), and that gain is counted. One that runs out of steps may have up to 50 meV left. The size correction (after Kumagai and Oba) uses a static permittivity of 5.0 to 8.9 by axis. Of the structures in PBEsol, 24 began from random places, at charges of +1 and −1. Where PBEsol left other forms near the best there, the lowest few were relaxed in r²SCAN too. Last, four in PBEsol began from the best structure of a nearby charge. That stage found no clearly lower state that is counted.", "Only its likeliest places and some random ones were calculated, so a lower one may have been missed.", "Only the nearest neighbours are listed, so longer bonds may be left out.", "Every value leaves out spin–orbit coupling, which in r²SCAN hardly changes the host's gap.", "The host was relaxed with its symmetry kept. On a coarser k-mesh that both codes took, VASP's gap with the supercell's PAW files differs from our DFT code's in HSE06 by +0.001 eV (+0.0%), and in DD-RSH-CAM by +0.026 eV (+0.4%).", "DD-RSH-CAM's share of exact exchange comes from the electronic permittivity in r²SCAN, and wasn't made self-consistent. Fitted to the screening in the random-phase approximation on r²SCAN's bands, its inverse range is 1.31 Å⁻¹.", "The search can still miss a lower structure. In 91 settled defects of a random sample, twelve further random starting structures at each charge that they held lowered the least energy at some Fermi level by over 0.1 eV in 11, in r²SCAN's first supercell. The median of those falls was 0.4 eV (17% of the gap), and the largest 1.9 eV. Counting unstable charges too, 27 of 424 states fell by over 0.1 eV. This record's values include no such further random structures.", "To scale any error here, 0.1 eV is 1.7% of this crystal's gap in HSE06. The tests and other runs of ours that the methods' notes cite mostly used earlier builds of the programs."], "on r²SCAN": ["Aligned by the mean electrostatic potential, HSE06's valence-band top lies 0.61 eV below r²SCAN's, and its conduction-band bottom 0.23 eV above r²SCAN's, whose gap is 4.94 eV with the supercell's settings. Unless it is said below, a deep level stays put while those edges move, so its depth changes by that edge's shift.", "With r²SCAN, VASP also relaxed the states that are stable or nearly so in a larger supercell, of 168 atoms whose images lie 13.9 Å apart, and corrected them likewise. That changed their energies by +0.04 eV at +1, +0.01 eV at 0, +0.01 eV at 0 with the hole trapped and +0.01 eV at −1. The results include those changes, while the structures and the relaxation that follows a capture are the first cell's. Any other charge takes the change of the nearest one that was repeated without a trapped carrier. Counting from the valence-band top, the first cell alone gave (+1/−1) at 2.79 eV.", "The level (+1/−1) takes more than one electron at once (negative U), and there the charge 0 lies 0.21 eV higher with its hole self-trapped (and its self-interaction taken out).", "At a charge of +1, it has 1 N at 1.04 Å. At a charge of −1, it has 1 C at 1.11 Å.", "The following capture's numbers are only for information, and aren't settled, since one of its two states is never stable. At a charge of 0 the defect can capture an electron from the conduction-band bottom, which frees 3.21 eV. The atoms then move, by 1.2 amu^½ Å in mass-weighted distance, and give 0.89 eV to phonons, so the emission peaks at 2.31 eV. Of that relaxation, 0.27 eV is the correction for the cell's size, mostly for the ions' polarisation beyond it. The motion and its forces are only those within the cell. By the forces that set off that motion, the phonons' mean energy is 117 meV, and so the Huang–Rhys factor is 7.6. That makes the band 0.76 eV wide at half its height in the cold, and 0.77 eV at 300 K. The two states' parabolas cross 1.5 eV up, which is the classical barrier to capture without light. Any error in HSE06's gap passes into these energies. This capture is at the level (0/−1), 2.57 eV above the valence-band top and 3.21 eV below the conduction-band bottom. That isn't among the levels above, since the state at a charge of 0 misses being stable by 0.21 eV where it comes nearest. In that state the hole traps itself. 57% of its orbital is on one N, with 15% on another N and 15% on one H nearby. The first N's bond to C, of 1.31 Å, shortens by 0.02 Å, and its bond to Si, of 1.64 Å, lengthens by 0.06 Å. The angle between those two bonds opens from 138° to 153°.", "With the Fermi level at the valence-band top, the formation energy is 2.04 eV at a charge of 0. By these runs that charge is never stable.", "H₂ is taken as no richer than at 1000 K and 1 bar, and all else is at 0 K. With the Fermi level less than 0.95 eV above the valence-band top, or less than 1.17 eV below the conduction-band bottom, its energy is below zero, so it would form until it had pushed the Fermi level back.", "HSE06 often makes so wide a gap too narrow, by a few tenths of an eV or, in the widest, by over 2 eV, so levels may lie further from one edge or both than is given, and one just inside the true gap may be missed. The edges' error also passes into the formation energies of charged states, and of those with a shallow or localised carrier.", "The chemical potentials rest on energies at 0 K in r²SCAN, by our DFT code, of the elements, the host and any competing phases, each relaxed within its symmetry and searched for lower magnetic states in small cells. Those phases were picked from lists of known and predicted crystals by earlier calculations and learned potentials' estimates, so one may have been missed. Unmeasured cells that seem to be only the host with a little of the guest weren't counted."], "on HSE06": ["Our DFT code then relaxed the perfect cell and four of the defect's structures in HSE06, on the same lattice. The perfect cell's atoms moved by up to 0.01 Å, which gained 0.07 eV, and the defect's structures were given the same moves beforehand. The valence-band top and the gap of 5.78 eV are HSE06's by our DFT code for the crystal's own cell, whose atoms were relaxed likewise, but on a k-mesh and with its symmetry kept. That widened the gap by 0.01 eV.", "At each structure's end our DFT code searched for a lower electronic state, with the net spin free. The atoms were held in that search, so it can miss a state that is lower only once they have moved. For the states that count it found none more than 0.03 eV lower.", "With r²SCAN, VASP also relaxed the states that are stable or nearly so in a larger supercell, of 168 atoms whose images lie 13.9 Å apart, and corrected them likewise. That changed their energies by +0.04 eV at +1, +0.01 eV at 0 and +0.01 eV at −1. HSE06 wasn't run in that cell, and its energies at those charges are given the same changes. Any other charge takes the change of the nearest one that was repeated without a trapped carrier. Where its own hole is spread and not trapped, that state takes the change of the one without it.", "As the Fermi level rises through the gap, the defect's charge goes from +1 to −1. (+1/−1) lies 2.79 eV above the valence-band top and 2.99 eV below the conduction-band bottom. It takes more than one electron at once (negative U), and there the charge 0 lies 0.95 eV higher.", "Counting from the valence-band top, the study from r²SCAN's energies, in HSE06's gap of 5.77 eV on r²SCAN's structure, has (+1/−1) at 2.78 eV.", "At a charge of +1, it has 1 N at 1.03 Å. At a charge of −1, it has 1 C at 1.11 Å.", "The defect's own relaxation in HSE06 gained 0.03 eV at +1, 0.10 eV at 0 and 0.03 eV at −1.", "From H₂ gas at 1000 K and 1 bar, whatever else that would form, H⁺ costs −0.99 eV with the Fermi level at the valence-band top.", "HSE06 often makes so wide a gap too narrow, by a few tenths of an eV or, in the widest, by over 2 eV, so levels may lie further from one edge or both than is given, and one just inside the true gap may be missed."], "on DD-RSH-CAM": ["Our DFT code then relaxed the perfect cell and four of the defect's structures in DD-RSH-CAM, on the same lattice. The perfect cell's atoms moved by up to 0.05 Å, which gained 0.36 eV, and the defect's structures were given the same moves beforehand. The valence-band top and the gap of 7.46 eV are DD-RSH-CAM's by our DFT code for the crystal's own cell, whose atoms were relaxed likewise, but on a k-mesh and with its symmetry kept. That widened the gap by 0.04 eV. DD-RSH-CAM's share of exact exchange falls from 100% at short range to 30% at long range, which is the inverse of the crystal's electronic permittivity, and is half way between at 0.4 Å.", "At each structure's end our DFT code searched for a lower electronic state, with the net spin free. The atoms were held in that search, so it can miss a state that is lower only once they have moved. For the states that count it found none more than 0.03 eV lower.", "With r²SCAN, VASP also relaxed the states that are stable or nearly so in a larger supercell, of 168 atoms whose images lie 13.9 Å apart, and corrected them likewise. That changed their energies by +0.04 eV at +1, +0.01 eV at 0 and +0.01 eV at −1. DD-RSH-CAM wasn't run in that cell, and its energies at those charges are given the same changes. Any other charge takes the change of the nearest one that was repeated without a trapped carrier. Where its own hole is spread and not trapped, that state takes the change of the one without it.", "As the Fermi level rises through the gap, the defect's charge goes from +1 to −1. (+1/−1) lies 3.79 eV above the valence-band top and 3.67 eV below the conduction-band bottom. It takes more than one electron at once (negative U), and there the charge 0 lies 0.82 eV higher.", "Counting from the valence-band top, the study from r²SCAN's energies, in HSE06's gap of 5.8 eV, has (+1/−1) at 2.78 eV. That puts (+1/−1) 2.99 eV below HSE06's conduction-band bottom.", "At a charge of +1, it has 1 N at 1.01 Å. At a charge of −1, it has 1 C at 1.10 Å.", "The defect's own relaxation in DD-RSH-CAM gained 0.09 eV at +1, 0.31 eV at 0 and 0.03 eV at −1.", "From H₂ gas at 1000 K and 1 bar, whatever else that would form, H⁺ costs −1.96 eV with the Fermi level at the valence-band top."]}, "run_times": ["HSE06 single point, with a search for lower states, in our DFT code (84 atoms): 262 s on 8 vCPUs (AMD EPYC).", "HSE06 relaxation, with a search for lower states, in our DFT code, 5 runs (84 to 85 atoms): 236 to 1,563 s each on 8 vCPUs (AMD EPYC, Intel Xeon).", "HSE06 band edges of the host in our DFT code (14 atoms): 15 s on 16 vCPUs (AMD EPYC).", "HSE06 relaxation of the host's own cell in our DFT code (14 atoms): 46 s on 8 vCPUs (Intel Xeon).", "HSE06 band edges of the host in our DFT code (14 atoms): 40 s on 8 vCPUs (AMD EPYC).", "DD-RSH-CAM single point, with a search for lower states, in our DFT code (84 atoms): 283 s on 8 vCPUs (AMD EPYC).", "DD-RSH-CAM relaxation, with a search for lower states, in our DFT code, 5 runs (84 to 85 atoms): 471 to 2,240 s each on 8 vCPUs (AMD EPYC, Intel Xeon).", "DD-RSH-CAM band edges of the host in our DFT code (14 atoms): 22 s on 16 vCPUs (AMD EPYC).", "DD-RSH-CAM relaxation of the host's own cell in our DFT code (14 atoms): 86 s on 8 vCPUs (AMD EPYC).", "DD-RSH-CAM band edges of the host in our DFT code (14 atoms): 120 s on 8 vCPUs (Intel Xeon).", "HSE06 single point of a reference in our DFT code (2 atoms): 5 s on 8 vCPUs (AMD EPYC).", "DD-RSH-CAM single point of a reference in our DFT code (2 atoms): 8 s on 8 vCPUs (AMD EPYC).", "r²SCAN single point, with a search for lower states, in our DFT code, 3 runs (84 to 85 atoms): 35 to 215 s each on 8 vCPUs (AMD EPYC, Intel Xeon).", "r²SCAN single point of a reference in our DFT code (2 atoms): 4 s on 8 vCPUs (AMD EPYC)."]}